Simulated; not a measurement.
{"formula": "SrTcCl6", "space_group": "R-3", "property": "magnetic ground state among collinear orders", "method": {"name": "r²SCAN+rVV10", "program": "our DFT code", "known_error": "On insulators without a U in our tests, it told rightly whether a magnet has a net moment or is an antiferromagnet in 124 of 135, missed measured ordered moments by 0.4 μB on average, and gave an order to 9 of 22 that really have none. Its competing phases and elements may have used any of our builds. Put on one zero, their energies agreed within 0.13 meV per atom in nine of ten, but about one magnetic run in fifty ended in another state."}, "notes": ["The moments are spins alone, and a site's is that within a sphere whose radius is about 0.4 of its atom's shortest bond. That holds only a third to three quarters of a 4d or 5d ion's spin.", "Without a U, the gap in r²SCAN+rVV10 of a compound with moments on an open d shell can be several times too narrow."], "caution": "Some of these results are doubtful; see the notes after them.", "structure": {"cell": {"a": 6.369, "c": 17.819}, "sites": [["Sr", "3a", 0, 0, 0], ["Tc", "3b", 0, 0, 0.5], ["Cl", "18f", 0.0105, 0.3861, 0.0909]], "relaxed_in": "r²SCAN+rVV10", "starting_structure": "a calculated one from the Alexandria database"}, "values": {"magnetic_order": "antiferromagnetic", "kind_of_order_is_decided_in_this_method": true, "net_moment_μB_per_formula_unit": 0.0, "site_moments_μB": {"Tc": [2.05, -2.05], "Cl": [0.05, -0.05]}, "list_of_orders": [{"order": "the ground state's order (spins opposed in 2/3 of the Tc–Tc pairs at 6.37 Å and 2/3 at 6.99 Å)", "energy_meV_per_magnetic_atom": -6.2}, {"order": "spins opposed in 2/3 of the Tc–Tc pairs at 6.37 Å and 1/3 at 6.99 Å", "energy_meV_per_magnetic_atom": -5.3}, {"order": "spins opposed in none of the Tc–Tc pairs at 6.37 Å and all at 6.99 Å", "energy_meV_per_magnetic_atom": -4.4}, {"order": "parallel spins", "energy_meV_per_magnetic_atom": 0}]}, "ground_state": {"method": "r²SCAN+rVV10", "program": "our DFT code", "energy_above_hull_meV_per_atom": 25}, "repeats": [{"of": "relaxation and ground state", "report": ["VASP relaxed SrTcCl₆ again in r²SCAN+rVV10, from our DFT code's structure but with its own starting spins, with VASP's own PAW files and energies of the elements. Our DFT code's values are in brackets.", "It has space group R-3, with a = 6.367 Å (6.369 Å), c = 17.821 Å (17.819 Å).", "Formation energy: −1.721 eV per atom (−1.724).", "Volume: 26.07 Å³ per atom (26.08).", "Gap: 1.93 eV (1.92).", "Net moment: 0.00 μB per formula unit (0.00).", "Largest site moment: 2.05 μB (2.05).", "Magnetism: antiferromagnetic, with no net moment. Spins are opposed in 2/3 of the Tc–Tc pairs at 6.37 Å and in 2/3 at 6.99 Å. The spins form alternating (012) layers, 4.7 Å apart. The moments within atomic spheres, whose radii are about 0.4 of each atom's shortest bond and so grow with it, are Tc ±2.05, Cl ±0.05 μB. With these spins parallel, the net moment is 3.00 μB per formula unit, which counts the spin outside the spheres too.", "This is the lowest state found from five collinear starts. On the structure relaxed from parallel spins, rougher runs with fewer k-points give the states these energies in meV per Tc, by the share of Tc–Tc pairs that are opposed: this order (2/3 at 6.37 Å and 2/3 at 6.99 Å), −6.1; 2/3 at 6.37 Å and 1/3 at 6.99 Å, −5.4; none at 6.37 Å and all at 6.99 Å, −4.3; parallel, 0. With the full k-points, and relaxed only where that promised a gain, this state lies 6.1 meV per Tc below parallel spins. Relaxing this order promised next to no gain, so its structure is the one to which the parallel start relaxed. The list leaves out the state without moments, which lies at +1545."], "run_times": {"this_calculation": ["VASP, r²SCAN+rVV10 single point, 5 runs (light settings): from 76 s (8 atoms, 50 k-points) to 3.8 min (16 atoms, 25 k-points, spin-polarised) on 4 vCPUs (AMD EPYC), summing to 13 min.", "VASP, r²SCAN+rVV10 single point, 5 runs (spin-polarised): from 1.9 min (8 atoms, 128 k-points) to 8.5 min (16 atoms, 64 k-points) on 16 vCPUs, summing to 23 min.", "The learned potential PET-OMat, finite-difference Hessian to precondition DFT's relaxation (8 atoms): 10 s on 4 vCPUs (AMD EPYC).", "VASP, r²SCAN+rVV10 relaxation (8 atoms, 25 k-points, spin-polarised, 3 steps): 3.3 min on 16 vCPUs (AMD EPYC).", "VASP, r²SCAN+rVV10 single point with band energies (16 atoms, 64 k-points, bands at 175 k-points, spin-polarised): 15 min on 32 vCPUs (AMD EPYC).", "Together these used 16 vCPU-hours."]}}], "notes_on_the_results": {"notes": ["By their coarse meshes of k-points, the list's energies can be several meV off.", "Spins are opposed in 2/3 of the Tc–Tc pairs at 6.37 Å and in 2/3 at 6.99 Å. The spins form alternating (012) layers, 4.7 Å apart. With its spins parallel, the net moment is 3.00 μB per formula unit, which counts the spin outside the spheres too.", "This is the lowest state found from five collinear starts. The list's distances and energies, per Tc, are from rougher runs with fewer k-points, on the structure relaxed from parallel spins. With the full k-points, and relaxed only where that promised a gain, this state lies 6.1 meV per Tc below parallel spins. Relaxing this order promised next to no gain, so its structure is the one to which the parallel start relaxed. The list leaves out the state without moments, which lies at +1527."]}}